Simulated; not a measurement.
{"formula": "AuGaBi3", "space_group": "Ima2", "property": "Bader charges", "method": {"name": "r²SCAN+rVV10, with Bader's analysis of the density", "program": "our DFT code", "known_error": "In our tests on over 100 crystals, our DFT code's and VASP's mean charges of an element differed by 0.01 e in the median, and by about 0.3 e at most, in perchlorates, where our DFT code's match a calculation with all the electrons."}, "notes": ["A Bader charge is not an oxidation state: in a salt it's usually smaller, and in an alloy it also counts how the atoms share the space.", "Our own script averages the atoms' charges, and gives any maximum of the density on a bond between two like atoms of a non-metal or metalloid to those atoms.", "Electrons between the atoms, as in an electride, count as an atom's unless the density has a maximum there.", "The values leave out spin–orbit coupling."], "values": {"mean_charges_e": {"Au": -0.75, "Ga": 0.41, "Bi": 0.11}, "mean_basin_volumes_Å3": {"Au": 24.9, "Ga": 18.1, "Bi": 32.1}}, "structure": {"cell": {"a": 11.748, "b": 6.994, "c": 6.781}, "sites": [["Au", "4b", 0.25, 0.0193, 0], ["Ga", "4b", 0.25, 0.1576, 0.3387], ["Bi", "4b", 0.25, 0.6306, 0.1175], ["Bi", "8c", 0.0139, 0.2203, 0.0548]], "relaxed_in": "r²SCAN+rVV10", "starting_structure": "a calculated one from the Alexandria database"}, "ground_state": {"method": "r²SCAN+rVV10", "program": "our DFT code", "energy_above_hull_meV_per_atom": 133, "magnetic_order": "none"}, "notes_on_the_results": {"notes": ["The remaining notes are on the crystal's structure and ground state.", "Spin–orbit coupling takes the ground state's density of states at the Fermi level from 0.29 to 0.36 per eV per atom."]}, "run_times": {"this_property": ["Our DFT code, r²SCAN+rVV10 single point with Bader charges (10 atoms, 300 k-points): 24 s on 16 vCPUs (AMD EPYC)."]}}